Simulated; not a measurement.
{"formula": "Bi2Ga2Cr2O9", "space_group": "Pbam", "property": "phonon spectrum", "method": {"name": "harmonic phonons by finite displacements in r²SCAN+U", "program": "Our DFT code for the forces and phonopy 4.13 for the interpolation, with our own scripts for the force constants and sums", "known_error": "In our tests of r²SCAN, 11 of 136 crystals with a measured structure had an imaginary mode, and in 7 crystals whose lowest mode was at 20i to 73i cm⁻¹, VASP's lay within 9 cm⁻¹ of it."}, "notes": ["The force constants are from frozen waves at 8 distinct wavevectors, on a superlattice that is at least 11 Å across.", "The LO–TO splitting is from Born charges and ε∞ found by perturbation theory in our DFT code with PBEsol+U, on the crystal as relaxed in PBEsol+U, with a U of 2.8 eV on Cr, so the longitudinal modes and the highest frequency are less sure than the rest.", "The optical frequencies at Γ are without the shift of the longitudinal modes.", "The zone's boundary is listed only where a wave doubles the cell.", "The dispersion's lines are in the reciprocal axes of the conventional cell, and run from Γ up to the wave that doubles the primitive cell. A point with * is interpolated, which is least sure for the lowest branches, and can make a real mode imaginary. At ζ = 0 the longitudinal modes have their shift for that direction. A mode with * that lies below the lowest calculated one may be the interpolation's own error.", "A negative frequency is an imaginary one.", "Wavevectors q are in the reciprocal axes of the conventional cell.", "The vibrations are calculated without spin–orbit coupling, which can shift them with such heavy atoms.", "The remaining notes are on the crystal's structure and ground state.", "In our tests on oxides, the gap in r²SCAN with a U missed measured ones by 0.5 eV on average, and was about as often too wide as too narrow.", "With spin–orbit coupling a gap in r²SCAN+U is usually too narrow, so it needn't be nearer the real one than the gap without.", "r²SCAN+U can choose the wrong magnetic order, or give one to a crystal that really has none."], "caution": "Some of these results are doubtful; see the notes after them.", "values": {"has_imaginary_modes": true, "most_imaginary_frequency_cm-1": -43, "most_imaginary_at": "Γ", "highest_frequency_cm-1": 874, "optical_frequencies_at_gamma_cm-1": [-43, 45, 66, 67, 75, 90, 92, 96, 101, 108, 109, 117, 122, 124, 132, 146, 150, 155, 156, 176, 181, 186, 202, 204, 208, 208, 213, 219, 219, 226, 239, 256, 270, 288, 289, 292, 299, 301, 302, 322, 328, 330, 334, 347, 361, 363, 377, 388, 409, 417, 418, 422, 430, 439, 449, 452, 465, 473, 475, 475, 485, 494, 498, 499, 502, 518, 562, 565, 565, 573, 574, 579, 580, 610, 618, 626, 640, 662, 673, 684, 708, 715, 718, 762, 768, 860, 864], "highest_longitudinal_frequency_at_gamma_cm-1": 874, "frequencies_at_zone_boundary_cm-1": {"q = (0, 1/2, 0)": [-42, -42, 53, 53, 60, 60, 80, 80, 93, 93, 95, 95, 104, 104, 120, 120, 136, 136, 158, 158, 163, 163, 164, 164, 179, 179, 204, 204, 224, 224, 226, 226, 232, 232, 268, 268, 286, 286, 295, 295, 296, 296, 322, 322, 342, 342, 360, 360, 378, 378, 406, 406, 428, 428, 436, 436, 444, 444, 444, 444, 476, 476, 488, 488, 496, 496, 507, 507, 561, 561, 565, 565, 575, 575, 582, 582, 617, 617, 633, 633, 678, 678, 708, 708, 716, 716, 765, 765, 870, 870], "q = (1/2, 1/2, 0)": [-40, -40, 54, 54, 59, 59, 71, 71, 89, 89, 98, 98, 114, 114, 126, 126, 134, 134, 150, 150, 165, 165, 169, 169, 189, 189, 208, 208, 210, 210, 218, 218, 234, 234, 264, 264, 279, 279, 289, 289, 299, 299, 342, 342, 342, 342, 354, 354, 381, 381, 405, 405, 425, 425, 437, 437, 442, 442, 457, 457, 462, 462, 488, 488, 492, 492, 510, 510, 556, 556, 567, 567, 570, 570, 580, 580, 613, 613, 634, 634, 679, 679, 681, 681, 756, 756, 756, 756, 866, 866], "q = (1/2, 0, 0)": [-25, -25, 54, 54, 62, 62, 77, 77, 91, 91, 92, 92, 115, 115, 119, 119, 129, 129, 143, 143, 162, 162, 179, 179, 196, 196, 196, 196, 198, 198, 217, 217, 239, 239, 272, 272, 288, 288, 299, 299, 299, 299, 326, 326, 341, 341, 355, 355, 379, 379, 390, 390, 421, 421, 428, 428, 451, 451, 469, 469, 470, 470, 482, 482, 488, 488, 511, 511, 560, 560, 566, 566, 572, 572, 579, 579, 615, 615, 634, 634, 672, 672, 683, 683, 748, 748, 767, 767, 865, 865], "q = (0, 1/2, 1/2)": [12, 12, 54, 54, 68, 68, 86, 86, 92, 92, 100, 100, 107, 107, 117, 117, 146, 146, 157, 157, 176, 176, 186, 186, 195, 195, 196, 196, 208, 208, 231, 231, 268, 268, 272, 272, 281, 281, 286, 286, 312, 312, 315, 315, 331, 331, 354, 354, 360, 360, 378, 378, 428, 428, 430, 430, 434, 434, 462, 462, 469, 469, 491, 491, 493, 493, 496, 496, 567, 567, 568, 568, 579, 579, 600, 600, 639, 639, 657, 657, 672, 672, 697, 697, 711, 711, 759, 759, 861, 861], "q = (1/2, 1/2, 1/2)": [16, 16, 62, 62, 82, 82, 83, 83, 88, 88, 98, 98, 110, 110, 111, 111, 137, 137, 164, 164, 177, 177, 183, 183, 187, 187, 198, 198, 222, 222, 228, 228, 266, 266, 270, 270, 274, 274, 305, 305, 307, 307, 315, 315, 337, 337, 349, 349, 354, 354, 379, 379, 428, 428, 428, 428, 432, 432, 468, 468, 472, 472, 487, 487, 493, 493, 495, 495, 567, 567, 570, 570, 577, 577, 600, 600, 644, 644, 652, 652, 664, 664, 686, 686, 741, 741, 742, 742, 862, 862], "q = (1/2, 0, 1/2)": [23, 23, 61, 61, 76, 76, 80, 80, 92, 92, 103, 103, 108, 108, 116, 116, 132, 132, 150, 150, 180, 180, 184, 184, 197, 197, 200, 200, 221, 221, 231, 231, 259, 259, 266, 266, 276, 276, 301, 301, 317, 317, 317, 317, 337, 337, 343, 343, 351, 351, 381, 381, 390, 390, 433, 433, 454, 454, 461, 461, 472, 472, 485, 485, 496, 496, 498, 498, 566, 566, 568, 568, 578, 578, 605, 605, 647, 647, 649, 649, 664, 664, 686, 686, 737, 737, 746, 746, 861, 861], "q = (0, 0, 1/2)": [26, 37, 47, 49, 69, 74, 80, 82, 93, 97, 98, 101, 106, 107, 122, 123, 123, 140, 161, 165, 166, 174, 185, 188, 190, 196, 199, 206, 212, 226, 227, 228, 257, 262, 265, 269, 279, 282, 290, 300, 302, 316, 319, 328, 330, 332, 348, 349, 353, 365, 366, 369, 381, 409, 433, 433, 433, 451, 462, 473, 484, 485, 488, 489, 490, 496, 497, 500, 553, 569, 570, 570, 578, 587, 600, 601, 626, 642, 650, 664, 666, 684, 686, 710, 711, 712, 757, 761, 858, 861]}, "dispersion_cm-1": {"(ζ, 0, 0)": {"ζ = 0": [-43, 0, 0, 0, 45, 66, 67, 75, 92, 94, 96, 101, 108, 109, 122, 124, 125, 132, 150, 150, 156, 158, 176, 181, 186, 204, 206, 208, 208, 213, 219, 219, 226, 239, 256, 270, 288, 289, 292, 301, 302, 320, 322, 330, 334, 335, 347, 361, 363, 377, 388, 409, 417, 418, 422, 430, 439, 452, 465, 469, 473, 475, 475, 485, 494, 498, 499, 518, 553, 562, 565, 565, 573, 579, 579, 580, 610, 618, 626, 640, 662, 673, 684, 708, 718, 759, 762, 768, 860, 869], "ζ = 1/4*": [-39, 19, 35, 38, 46, 65, 76, 80, 84, 91, 96, 102, 103, 115, 123, 123, 124, 135, 139, 149, 159, 168, 168, 181, 189, 198, 199, 205, 205, 209, 218, 219, 232, 239, 268, 269, 281, 294, 295, 297, 300, 312, 326, 328, 336, 342, 345, 365, 370, 373, 388, 406, 414, 422, 425, 430, 441, 457, 461, 469, 469, 478, 481, 485, 487, 492, 506, 516, 556, 563, 564, 567, 571, 577, 579, 579, 611, 618, 628, 639, 665, 675, 681, 695, 733, 758, 763, 768, 862, 868], "ζ = 1/2": [-25, -25, 54, 54, 62, 62, 77, 77, 91, 91, 92, 92, 115, 115, 119, 119, 129, 129, 143, 143, 162, 162, 179, 179, 196, 196, 196, 196, 198, 198, 217, 217, 239, 239, 272, 272, 288, 288, 299, 299, 299, 299, 326, 326, 341, 341, 355, 355, 379, 379, 390, 390, 421, 421, 428, 428, 451, 451, 469, 469, 470, 470, 482, 482, 488, 488, 511, 511, 560, 560, 566, 566, 572, 572, 579, 579, 615, 615, 634, 634, 672, 672, 683, 683, 748, 748, 767, 767, 865, 865]}, "(0, ζ, 0)": {"ζ = 0": [-43, 0, 0, 0, 45, 66, 67, 80, 90, 92, 96, 101, 108, 110, 117, 122, 125, 141, 146, 150, 155, 156, 178, 181, 186, 202, 204, 208, 208, 219, 219, 226, 231, 239, 266, 270, 288, 289, 292, 299, 301, 302, 322, 328, 332, 334, 347, 361, 363, 377, 389, 409, 417, 422, 425, 430, 439, 449, 452, 465, 475, 475, 485, 494, 498, 499, 502, 518, 562, 564, 565, 571, 573, 574, 579, 580, 610, 618, 626, 640, 673, 684, 698, 708, 715, 718, 762, 768, 864, 874], "ζ = 1/4*": [-45, 4, 30, 34, 47, 64, 77, 80, 85, 93, 96, 103, 104, 112, 113, 125, 125, 146, 149, 151, 154, 158, 174, 174, 188, 193, 194, 213, 217, 217, 225, 227, 233, 235, 267, 271, 279, 291, 296, 297, 297, 298, 319, 327, 337, 345, 346, 366, 374, 381, 388, 414, 414, 424, 431, 431, 440, 448, 449, 464, 469, 479, 483, 494, 496, 501, 501, 514, 562, 563, 563, 570, 572, 577, 579, 581, 613, 618, 628, 638, 675, 682, 702, 709, 716, 718, 763, 767, 866, 873], "ζ = 7/24*": [-46, -19, 35, 39, 53, 63, 76, 83, 85, 92, 98, 101, 104, 110, 114, 124, 127, 147, 148, 153, 155, 160, 172, 173, 185, 191, 195, 212, 218, 219, 225, 228, 232, 235, 267, 273, 276, 292, 296, 297, 297, 297, 319, 327, 337, 345, 347, 366, 374, 382, 390, 413, 417, 424, 430, 433, 440, 447, 448, 461, 470, 480, 482, 494, 495, 500, 502, 513, 562, 563, 563, 569, 572, 577, 579, 581, 614, 618, 628, 638, 675, 682, 703, 709, 716, 717, 763, 767, 867, 873], "ζ = 1/2": [-42, -42, 53, 53, 60, 60, 80, 80, 93, 93, 95, 95, 104, 104, 120, 120, 136, 136, 158, 158, 163, 163, 164, 164, 179, 179, 204, 204, 224, 224, 226, 226, 232, 232, 268, 268, 286, 286, 295, 295, 296, 296, 322, 322, 342, 342, 360, 360, 378, 378, 406, 406, 428, 428, 436, 436, 444, 444, 444, 444, 476, 476, 488, 488, 496, 496, 507, 507, 561, 561, 565, 565, 575, 575, 582, 582, 617, 617, 633, 633, 678, 678, 708, 708, 716, 716, 765, 765, 870, 870]}, "(0, 0, ζ)": {"ζ = 0": [-43, 0, 0, 0, 66, 67, 75, 80, 90, 92, 96, 101, 108, 109, 117, 125, 132, 142, 146, 150, 155, 156, 176, 181, 186, 202, 204, 208, 208, 213, 219, 220, 226, 239, 256, 270, 288, 289, 299, 300, 301, 302, 322, 328, 330, 334, 347, 361, 363, 377, 388, 409, 417, 418, 422, 430, 439, 449, 452, 473, 475, 475, 480, 485, 494, 499, 502, 518, 547, 562, 565, 565, 574, 579, 580, 583, 610, 618, 640, 662, 673, 684, 696, 708, 715, 718, 762, 768, 860, 864], "ζ = 1/4*": [-6, 35, 39, 42, 55, 66, 81, 82, 94, 94, 96, 102, 109, 112, 123, 123, 127, 137, 156, 157, 160, 164, 178, 182, 194, 196, 201, 210, 213, 219, 221, 230, 234, 243, 254, 270, 282, 292, 297, 298, 304, 305, 309, 320, 337, 349, 356, 357, 365, 371, 381, 383, 385, 412, 428, 430, 443, 447, 458, 474, 475, 479, 485, 487, 494, 494, 502, 511, 551, 567, 567, 571, 572, 582, 588, 593, 617, 629, 650, 657, 670, 683, 699, 703, 713, 715, 759, 764, 859, 862], "ζ = 1/2": [26, 37, 47, 49, 69, 74, 80, 82, 93, 97, 98, 101, 106, 107, 122, 123, 123, 140, 161, 165, 166, 174, 185, 188, 190, 196, 199, 206, 212, 226, 227, 228, 257, 262, 265, 269, 279, 282, 290, 300, 302, 316, 319, 328, 330, 332, 348, 349, 353, 365, 366, 369, 381, 409, 433, 433, 433, 451, 462, 473, 484, 485, 488, 489, 490, 496, 497, 500, 553, 569, 570, 570, 578, 587, 600, 601, 626, 642, 650, 664, 666, 684, 686, 710, 711, 712, 757, 761, 858, 861]}}, "density_of_states": {"bin_width_cm-1": 50, "percent_of_modes": [2, 10, 8, 9, 7, 7, 7, 6, 6, 10, 2, 9, 4, 5, 3, 2, 0, 2], "percent_imaginary": 1.0}, "mean_frequency_cm-1": null, "zero_point_energy_meV_per_atom": null, "vibrational_entropy_J_per_K_mol_atoms": null, "isochoric_heat_capacity_J_per_K_mol_atoms": null}, "structure": {"cell": {"a": 7.99, "b": 8.295, "c": 5.909}, "sites": [["Bi", "4g", 0.1746, 0.3301, 0], ["Ga", "4h", 0.1485, 0.6637, 0.5], ["Cr", "4e", 0, 0, 0.2574], ["O", "2d", 0, 0.5, 0.5], ["O", "4g", 0.1468, 0.0708, 0], ["O", "4h", 0.1339, 0.0935, 0.5], ["O", "8i", 0.1302, 0.7935, 0.2435]], "relaxed_in": "r²SCAN+U (U = 1 eV on Cr)", "starting_structure": "a guess, made by putting other elements into another crystal's structure, and relaxing or resizing it with learned potentials"}, "ground_state": {"method": "r²SCAN+U", "program": "our DFT code", "energy_above_hull_meV_per_atom": 0, "magnetic_order": "antiferromagnetic"}, "notes_on_the_results": {"notes": ["There are imaginary modes at 4 of the 8 wavevectors that were calculated. The lowest calculated mode is 43i cm⁻¹ at Γ. It has 56% of its kinetic energy on O and 36% on Bi, and moves the atoms mostly along c. O moves furthest. So the crystal would distort at 0 K, unless zero-point motion prevents it. Heat can make such a structure stable, which harmonic phonons can't show.", "The sums over the modes don't count as values, since they need every mode to be real. With every imaginary mode, which is 1.0% of all, taken as a real one of the same size, the sums over the zone give a mean frequency of 362 cm⁻¹, a zero-point energy of 67.2 meV per atom, and at 298 K an entropy of 21.0 and a heat capacity of 18.9 J/(K·mol of atoms). The lowest gap in the spectrum runs from 518 to 547 cm⁻¹.", "The forces are those of its calculated antiferromagnetic order at 0 K.", "The remaining notes are on the crystal's structure and ground state.", "In rougher runs, whose k-points may differ, another magnetic order lies only 2.1 meV per Cr above the one that is given, and has a gap in r²SCAN+U that is about 0.4 eV wider.", "The ground state's band edges weren't searched for again with spin–orbit coupling, so its gap with that may be too wide."]}, "run_times": {"this_property": ["Our DFT code, r²SCAN+U single point, 122 runs (spin-polarised): from 49 s (60 atoms, 32 k-points) to 7.6 min (120 atoms, 16 k-points) on 16 vCPUs, summing to 7.9 h.", "Our DFT code, PBEsol+U single point, 2 runs (60 atoms, spin-polarised): 35 s (18 k-points) and 80 s (72 k-points) on 16 vCPUs.", "Our DFT code, PBEsol+U relaxation (60 atoms, 18 k-points, spin-polarised, 6 steps): 2.1 min on 16 vCPUs (Intel Xeon).", "Our DFT code, PBEsol+U single point with band energies, 3 runs (60 atoms, 72 k-points, spin-polarised): from 27 s (bands at 11 k-points) to 61 s (bands at 47 k-points) on 16 vCPUs, summing to 2.2 min.", "Our DFT code, PBEsol+U DFPT permittivity and Born charges with their ground state (60 atoms, 24 k-points, further k-points of its own for the field's response, spin-polarised): 6.0 min on 16 vCPUs (Intel Xeon).", "phonopy, phonon spectrum and thermal properties from given force constants (30 atoms): 7 s on 4 vCPUs (AMD EPYC).", "phonopy, phonon density of states from given force constants (30 atoms): 3 s on 4 vCPUs (AMD EPYC).", "phonopy, phonon dispersion from given force constants (30 atoms): 2 s on 4 vCPUs (AMD EPYC).", "Together these used 129 vCPU-hours."]}}